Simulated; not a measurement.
{"formula": "Sc3Pd4P4", "space_group": "Immm", "property": "Bader charges", "method": {"name": "r²SCAN, with Bader's analysis of the density", "program": "our DFT code", "known_error": "In our tests on over 100 crystals, our DFT code's and VASP's mean charges of an element differed by 0.01 e in the median, and by about 0.3 e at most, in perchlorates, where our DFT code's match a calculation with all the electrons."}, "notes": ["Sites are numbered by element in the order of the structure's list, and are given only where an element's atoms differ by 0.05 e or more.", "A Bader charge is not an oxidation state: in a salt it's usually smaller, and in an alloy it also counts how the atoms share the space.", "Our own script averages the atoms' charges, and gives any maximum of the density on a bond between two like atoms of a non-metal or metalloid to those atoms.", "Electrons between the atoms, as in an electride, count as an atom's unless the density has a maximum there."], "structure": {"cell": {"a": 3.901, "b": 6.839, "c": 12.954}, "sites": [["Sc", "2a", 0, 0, 0], ["Sc", "4j", 0.5, 0, 0.3753], ["Pd", "8l", 0, 0.2981, 0.331], ["P", "4h", 0, 0.1796, 0.5], ["P", "4i", 0, 0, 0.2166]], "relaxed_in": "r²SCAN", "starting_structure": "a calculated one from the Alexandria database"}, "values": {"mean_charges_e": {"Sc": 1.63, "Pd": -0.38, "P": -0.84}, "charges_of_unlike_sites_e": {"P1": -1.03, "P2": -0.65}, "mean_basin_volumes_Å3": {"Sc": 10.9, "Pd": 16.9, "P": 18.2}}, "ground_state": {"method": "r²SCAN", "program": "our DFT code", "energy_above_hull_meV_per_atom": 93, "magnetic_order": "none"}, "run_times": {"this_property": ["Our DFT code, r²SCAN single point with Bader charges (11 atoms, 540 k-points): 52 s on 4 vCPUs (Intel Xeon)."]}}